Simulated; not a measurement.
{"material": "amorphous SiO₂/largely crystalline HfO₂ with an oxide layer of Ce, at 3.6×10¹⁴ cations/cm²", "family": "thinner and thicker dipole layers between amorphous silica and largely crystalline hafnia", "design": {"dopant": "Ce", "codopant": null, "share": 50, "cations": 4}, "added_cations_1e14_per_cm2": {"Ce": 3.63}, "method": "Learned potentials made this structure. NEP89 quenched the two films, and PET-MAD relaxed them, and then, with every mass set to 25 u, melted the middle of the stack at 5000 K, held it at 3200 K for 4.5 ps, cooled it to 1400 K in 9 ps and then to 100 K, and relaxed it. r²SCAN at 500 eV (PAW, Γ point, dipole correction) then relaxed it for up to 12 steps, towards 0.12 eV/Å. Atoms tagged 0 stayed where the potentials put them, and those tagged 2 moved as one body. The undoped stacks' and crystalline oxides' values were calculated beforehand in the DFT code, with the same PAW files. A threshold shift is the vacuum step of a blank, which is the same stack with a layer of HfO₂, less this stack's. The blank's layer has as many cations as this one. What HSE06 adds to the blank is taken from a blank with eight. No cell was tested for whether bonds still join the silica to the hafnia.", "check_against_measurements": "At this dose the method failed its check. With La, Al and Y, mean shifts from the blank were 0.165 V off, where predicting no shift gives 0.166, though the three came out in the measured order. From the stack with no layer, which wasn't the check's zero, they were 0.05 V off. The measured values were interpolated or scaled from other doses, and the other elements and quantities are unchecked at this one. No measured shift was compared for Ce.", "limits": "There is no silicon channel, gate metal or fixed charge, and the layer was put at the interface by hand. The potentials have no explicit long-range electrostatics. PET-MAD's energies favour large dipoles more than r²SCAN's do, so it probably exaggerates differences between layers. The slab's free faces can set its gap. The melt's height is fixed by an assumed volume for each oxide, which the added thickness mostly repeats.", "note": "This is one small glass. Its step scatters from glass to glass by 0.6 to 1.2 V, depending on the layer, so only the mean of many is a prediction. A state's shares are as the DFT code divides it among the atoms, and another division would give other shares.", "zero_of_the_shifts": "The blank only adds HfO₂ to HfO₂, which should shift nothing, yet its vacuum step lies 0.21 ± 0.05 V from that of the stack with no layer, for an unknown cause. So the zero of these shifts is unsure by about that much, and those from the blank were mostly more negative than the measured ones.", "threshold_shift_of_all_cells_V": {"mean": -0.343, "standard_error": 0.061, "cells": 125, "mean_from_the_stack_with_no_layer": -0.133}, "r2SCAN": {"vacuum_step_hafnia_less_silica_eV": -0.811, "slab_gap_eV": 1.2, "highest_filled_state_shares": {"Si": 0.0, "O": 0.96, "Hf": 0.04, "Ce": 0.0}, "lowest_empty_state_shares": {"Si": 0.0, "O": 0.04, "Hf": 0.0, "Ce": 0.96}, "threshold_shift_V": -0.775, "largest_force_left_eV_per_angstrom": 0.688, "dopants": {"Ce": {"effective_coordination_number": 4.79, "oxygen_bond_angstrom": 2.222, "share_of_its_oxygens_on_Si": 0.33, "share_of_its_oxygens_on_Hf": 0.6}}, "Si_O_Si_bridges": 42, "oxygens_on_one_Si": 12, "O_O_bonds": 0}, "structure_from_the_learned_potentials": {"cell_angstrom": [10.5, 10.5, 28.0], "elements": "Si Si Si Si O Si O O O O O O O O Si O Si O O O O Si Si O Si O Si Si O Si O Si O O Si O O Si Si O Si O O O Si O Si O O O O O O O O Si O O O Si O O O O O O Si O O O Si O O O O Hf Hf Hf O O Hf O Hf O Hf O O Hf O O Hf Hf O O Hf Hf O O Hf Hf O O O O Hf O O Hf O Hf O O Hf O O O O O O O Hf O O O O Hf Hf O O O O O Hf Hf O O O O O O O O Hf Hf O O O Ce Ce O Ce O O O Ce O", "tags": "101101010100101010011001100100000010100100011100110111110010110101011110122222222111122111122121111111221112212121212212111211212211122212122222111111111111", "positions_angstrom": [[5.414, 9.829, 11.575], [0.029, 0.477, 6.26], [3.818, 1.899, 11.809], [1.339, 1.202, 9.962], [0.359, 4.674, 5.62], [9.234, 2.617, 11.129], [9.82, 3.483, 7.642], [8.59, 1.245, 11.675], [0.684, 6.24, 7.83], [6.949, 9.739, 12.02], [0.181, 1.954, 5.608], [3.672, 9.9, 7.912], [0.46, 5.359, 10.357], [10.15, 7.222, 5.631], [4.325, 3.952, 9.519], [7.643, 7.976, 5.709], [10.255, 6.302, 9.179], [6.54, 6.491, 7.507], [8.519, 3.264, 5.34], [5.173, 10.251, 10.033], [2.931, 8.826, 10.128], [5.299, 6.483, 8.519], [2.772, 0.63, 7.31], [3.692, 2.557, 13.273], [8.429, 10.166, 11.426], [7.267, 3.893, 7.562], [9.726, 9.904, 8.78], [1.993, 5.04, 10.797], [4.418, 3.445, 8.011], [9.18, 8.419, 6.136], [9.658, 9.838, 5.46], [4.358, 3.107, 6.441], [4.987, 6.878, 5.429], [2.139, 1.494, 8.538], [7.993, 3.809, 13.692], [1.559, 10.446, 6.468], [1.05, 8.374, 18.76], [0.732, 6.16, 6.2], [6.57, 6.749, 5.919], [5.199, 7.95, 9.131], [3.713, 6.039, 6.091], [9.44, 8.628, 7.755], [3.912, 6.239, 7.695], [4.587, 2.857, 10.706], [4.216, 9.222, 9.231], [2.777, 6.452, 11.066], [8.556, 4.02, 8.517], [9.779, 0.637, 7.704], [4.807, 0.636, 12.342], [8.899, 4.258, 14.985], [2.232, 6.563, 5.698], [0.226, 2.279, 10.514], [5.313, 5.271, 9.623], [7.288, 2.355, 14.029], [8.372, 3.188, 9.874], [0.701, 9.753, 17.954], [7.074, 5.351, 5.269], [8.817, 5.601, 8.84], [7.811, 10.151, 15.124], [9.993, 3.36, 6.031], [9.02, 3.642, 12.389], [2.517, 1.201, 11.105], [3.708, 4.437, 5.743], [0.555, 10.277, 9.705], [3.584, 1.677, 6.352], [1.973, 4.095, 12.06], [7.146, 3.866, 5.937], [2.763, 4.346, 9.585], [4.638, 8.448, 11.99], [8.474, 9.948, 9.812], [3.136, 7.967, 11.494], [5.812, 2.971, 5.707], [1.544, 2.87, 18.289], [0.783, 6.876, 22.678], [7.786, 6.876, 22.671], [4.286, 0.257, 21.201], [6.035, 2.922, 22.301], [7.785, 0.259, 21.202], [6.035, 4.392, 20.908], [9.537, 6.921, 20.716], [9.534, 2.921, 22.308], [4.037, 8.27, 18.211], [2.974, 4.143, 17.216], [9.892, 4.027, 17.444], [2.63, 6.978, 18.574], [6.036, 6.92, 20.716], [9.536, 4.392, 20.917], [7.942, 4.76, 17.44], [6.433, 1.174, 16.802], [3.706, 5.31, 18.73], [8.07, 10.458, 17.18], [7.786, 5.507, 21.198], [7.781, 4.069, 22.728], [8.86, 6.806, 13.367], [0.786, 5.509, 21.204], [5.448, 5.678, 14.815], [4.133, 2.58, 17.869], [8.078, 5.92, 19.025], [0.118, 5.005, 15.737], [2.702, 1.221, 18.518], [4.446, 0.454, 19.125], [1.578, 3.625, 15.622], [2.532, 1.672, 20.719], [2.534, 9.645, 20.917], [9.966, 2.43, 18.596], [0.674, 0.474, 19.103], [1.081, 5.697, 14.076], [0.783, 0.259, 21.204], [6.037, 1.669, 20.718], [5.325, 8.439, 16.686], [2.531, 6.923, 20.72], [6.735, 4.813, 13.549], [4.285, 5.508, 21.2], [9.769, 9.151, 17.426], [4.287, 6.874, 22.674], [4.764, 9.898, 15.454], [9.534, 9.644, 20.912], [4.286, 4.067, 22.727], [6.299, 5.104, 16.539], [6.036, 9.641, 20.912], [6.01, 1.846, 18.631], [7.55, 0.452, 19.073], [4.07, 4.194, 15.536], [0.785, 1.627, 22.679], [1.821, 6.062, 16.783], [9.751, 7.113, 18.626], [2.535, 2.921, 22.304], [6.45, 7.473, 15.019], [7.784, 9.318, 22.729], [0.782, 9.319, 22.729], [0.693, 5.879, 19.118], [7.678, 3.098, 18.557], [2.674, 4.21, 13.935], [2.534, 8.172, 22.305], [4.286, 9.316, 22.728], [0.785, 4.069, 22.731], [7.224, 8.605, 17.313], [7.785, 1.626, 22.678], [4.132, 7.031, 15.912], [4.284, 1.625, 22.673], [2.535, 4.394, 20.915], [9.534, 1.672, 20.722], [6.036, 8.17, 22.301], [9.534, 8.17, 22.302], [10.129, 7.652, 10.042], [9.469, 9.312, 12.294], [9.303, 6.412, 16.725], [5.968, 0.894, 14.596], [2.33, 7.521, 14.826], [9.597, 1.263, 17.16], [10.435, 7.402, 12.259], [1.969, 10.334, 17.143], [3.704, 5.926, 13.666], [2.086, 8.334, 12.662], [8.526, 8.053, 15.064], [0.325, 8.138, 14.759]]}, "structure_after_r2SCAN": {"cell_angstrom": [10.5, 10.5, 28.0], "elements": "Si Si Si Si O Si O O O O O O O O Si O Si O O O O Si Si O Si O Si Si O Si O Si O O Si O O Si Si O Si O O O Si O Si O O O O O O O O Si O O O Si O O O O O O Si O O O Si O O O O Hf Hf Hf O O Hf O Hf O Hf O O Hf O O Hf Hf O O Hf Hf O O Hf Hf O O O O Hf O O Hf O Hf O O Hf O O O O O O O Hf O O O O Hf Hf O O O O O Hf Hf O O O O O O O O Hf Hf O O O Ce Ce O Ce O O O Ce O", "tags": "101101010100101010011001100100000010100100011100110111110010110101011110122222222111122111122121111111221112212121212212111211212211122212122222111111111111", "positions_angstrom": [[5.388, 9.966, 11.577], [0.029, 0.477, 6.26], [3.766, 2.031, 11.83], [1.344, 1.226, 9.957], [0.359, 4.674, 5.62], [9.284, 2.649, 11.076], [9.82, 3.483, 7.642], [8.756, 1.258, 11.706], [0.684, 6.24, 7.83], [6.922, 9.89, 12.001], [0.181, 1.954, 5.608], [3.672, 9.9, 7.912], [0.432, 5.359, 10.336], [10.15, 7.222, 5.631], [4.316, 3.999, 9.498], [7.643, 7.976, 5.709], [10.248, 6.307, 9.163], [6.54, 6.491, 7.507], [8.519, 3.264, 5.34], [5.175, 10.307, 10.015], [2.954, 8.851, 10.083], [5.299, 6.483, 8.519], [2.772, 0.63, 7.31], [3.768, 2.752, 13.29], [8.446, 10.194, 11.48], [7.267, 3.893, 7.562], [9.726, 9.904, 8.78], [1.972, 5.102, 10.768], [4.418, 3.445, 8.011], [9.18, 8.419, 6.136], [9.658, 9.838, 5.46], [4.358, 3.107, 6.441], [4.987, 6.878, 5.429], [2.139, 1.494, 8.538], [8.087, 4.109, 13.506], [1.559, 10.446, 6.468], [1.068, 9.083, 18.567], [0.732, 6.16, 6.2], [6.57, 6.749, 5.919], [5.224, 7.962, 9.128], [3.713, 6.039, 6.091], [9.44, 8.628, 7.755], [3.912, 6.239, 7.695], [4.55, 2.922, 10.695], [4.254, 9.242, 9.219], [2.597, 6.582, 11.088], [8.556, 4.02, 8.517], [9.779, 0.637, 7.704], [4.776, 0.777, 12.328], [9.056, 4.455, 14.762], [2.232, 6.563, 5.698], [0.26, 2.353, 10.428], [5.334, 5.286, 9.628], [7.197, 2.75, 13.754], [8.349, 3.13, 9.834], [0.713, 10.463, 17.76], [7.074, 5.351, 5.269], [8.817, 5.601, 8.84], [7.735, 10.693, 14.997], [9.993, 3.36, 6.031], [9.106, 3.791, 12.229], [2.486, 1.274, 11.145], [3.708, 4.437, 5.743], [0.554, 10.297, 9.716], [3.584, 1.677, 6.352], [1.994, 4.163, 12.037], [7.146, 3.866, 5.937], [2.774, 4.466, 9.552], [4.617, 8.581, 11.999], [8.517, 9.92, 9.872], [3.127, 8.065, 11.488], [5.812, 2.971, 5.707], [1.549, 3.563, 18.121], [0.791, 7.602, 22.521], [7.794, 7.602, 22.514], [4.294, 0.983, 21.043], [6.043, 3.648, 22.144], [7.794, 0.985, 21.045], [6.043, 5.118, 20.751], [9.546, 7.647, 20.558], [9.543, 3.647, 22.15], [4.017, 8.805, 17.782], [2.949, 4.808, 17.061], [9.891, 4.684, 17.2], [2.594, 7.625, 18.424], [6.045, 7.646, 20.558], [9.544, 5.119, 20.76], [7.992, 5.404, 17.386], [6.368, 1.788, 16.656], [3.714, 5.992, 18.586], [8.036, 11.094, 17.035], [7.794, 6.233, 21.041], [7.79, 4.795, 22.571], [9.376, 6.886, 13.81], [0.794, 6.235, 21.046], [5.616, 6.069, 14.561], [4.145, 3.283, 17.786], [8.069, 6.644, 18.894], [-0.017, 5.671, 15.384], [2.706, 1.924, 18.394], [4.455, 1.134, 18.968], [1.583, 4.337, 15.486], [2.54, 2.399, 20.561], [2.542, 10.371, 20.76], [9.962, 3.102, 18.393], [0.667, 1.16, 18.938], [1.356, 6.246, 13.867], [0.792, 0.985, 21.047], [6.045, 2.396, 20.561], [5.451, 8.861, 16.437], [2.54, 7.65, 20.563], [6.971, 5.262, 13.288], [4.294, 6.234, 21.042], [9.773, 9.838, 17.24], [4.295, 7.6, 22.517], [4.753, 10.24, 15.216], [9.542, 10.37, 20.755], [4.294, 4.793, 22.569], [6.432, 5.509, 16.293], [6.044, 10.368, 20.754], [6.006, 2.529, 18.488], [7.533, 1.116, 18.912], [4.16, 4.642, 15.418], [0.793, 2.353, 22.522], [1.922, 6.737, 16.621], [9.735, 7.84, 18.462], [2.543, 3.647, 22.147], [6.687, 7.883, 14.827], [7.792, 10.044, 22.571], [0.79, 10.045, 22.572], [0.676, 6.593, 18.938], [7.738, 3.743, 18.463], [2.812, 4.604, 13.844], [2.542, 8.898, 22.148], [4.294, 10.042, 22.571], [0.794, 4.796, 22.574], [7.294, 9.185, 17.181], [7.794, 2.353, 22.52], [4.34, 7.43, 15.578], [4.293, 2.351, 22.516], [2.544, 5.12, 20.758], [9.543, 2.398, 20.564], [6.044, 8.896, 22.144], [9.542, 8.897, 22.144], [10.142, 7.667, 10.025], [9.322, 9.271, 12.494], [9.315, 7.042, 16.589], [5.794, 1.474, 14.529], [2.451, 8.137, 14.813], [9.559, 1.899, 16.999], [10.591, 7.447, 12.2], [1.98, 11.073, 16.973], [3.969, 6.143, 13.339], [2.048, 8.587, 12.56], [8.659, 8.683, 14.858], [0.519, 8.684, 14.879]]}, "run_times": ["melt and quench of 2 cells with the learned potential PET-MAD, 64 runs (156 atoms): 2,606 to 5,207 s each on 4 vCPUs (AMD EPYC, Intel Xeon).", "r²SCAN relaxation, 128 runs (156 atoms): 310 to 4,120 s each on 16 vCPUs (AMD EPYC, Intel Xeon).", "HSE06 single point, 4 runs (156 atoms): 414 to 1,351 s each on 16 vCPUs (AMD EPYC)."]}